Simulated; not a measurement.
{"defect": "La in place of Si", "place": "3.0 Å into the amorphous SiO₂ from interface 2, the C face, (000-1), of 4H-SiC under SiO₂", "stack": "SiO₂ on the polar faces of 4H-SiC", "series": ["an impurity on one Si site of amorphous SiO₂ (at atom Si206) in a stack of SiO₂ on the polar faces of 4H-SiC, by its element"], "model": "The clean cell has 282 atoms and is 11.1 × 11.1 Å in the plane. It repeats 15 Å of 4H-SiC and 11 Å of amorphous SiO₂, with no vacuum. In the plane the 4H-SiC has r²SCAN's lattice constant (a = 3.078 Å). The film is one small, fully bonded network of about 2.2 g/cm³, which stands in for the glass. Interface 1 has 11 Si–O bonds to the film, with one C adatom on three Si. Interface 2 has eight C–Si and three C–O bonds to the film. The cell is one of 48 networks that were annealed by switching bonds under a model of springs, with eight H atoms on chosen sorts of site. The learned potential PET-MAD relaxed the lowest, and r²SCAN chose among eight for a low energy, a clean gap, a small field in the channel and a usual density. The cell was aged until 47 anneals and pushes with PET-MAD proposed nothing that r²SCAN put 0.01 eV lower. r²SCAN then relaxed its atoms and its period. A real interface has many local structures, and this is only one.", "method": "Plane-wave PAW DFT in our DFT code, with waves that fade out about a cutoff of 510 eV and end at 561, the one k-point (¼, ¼, ¼) and 0.01 eV of Gaussian smearing. The meta-GGA r²SCAN and the screened hybrid HSE06 each relaxed all the atoms, at a fixed lattice. The learned potential PET-MAD, which knows no charge, relaxed 88 starts near this site and proposed 11 forms. Rough neutral single points, and then the relaxed states' orbitals, suggested which charges could be stable with the Fermi level between about -1.6 and 4.7 eV on HSE06's scale below. No charge past ±4 was tried, nor past ±2 in a cell that differs from the clean one only by an O atom or an added H. r²SCAN relaxed the likeliest forms, and some that were built by rule, with the charge +1, 0 or −1. In each charge that it held, it also relaxed any new form among the lowest two that another learned potential found from those forms and 32 or more distortions. That search had two rounds, whose starts and forms are counted together, repeats included. The second had more and other distortions, and handed up to twice as many forms to r²SCAN. HSE06 relaxed the lowest of them and further starts, with the charge +1, 0 or −1. Each charge's lowest state was then solved again, in every functional, with a free spin and a search for lower electronic states. A charge counts only if it stays at the defect. Its periodic images are removed by this study's own solution of Komsa and Pasquarello's model, with a Gaussian charge and a fitted dipole between layers of calculated permittivity, lined up at the far atoms. As a check, HSE06 relaxed each state again in a cell of twice the area, without that search. A layer's band edges are calculated apart, in the same functional on a k-mesh, and lined up by the potential at its inner atoms. They are the bulk material's, and lack a thin layer's confinement, though a monolayer's are those of the lone sheet. A crystal's have r²SCAN's shift from spin–orbit coupling, which nothing else has, and a glass's lie in the tails of its bands. No energy has vibrations or temperature.", "known_errors": "Against 10 measured levels of dangling bonds at Si and SiC under SiO₂, HSE06 was 0.58 eV off on average (28% of the gap). That failed our check, as it did no better between like cases than predicting no change. On Si its +1/0 levels were on average 0.31 eV too low (28%), and its 0/−1 levels 0.13 eV too high (12%). On SiC those of a C adatom over a second-layer C, which may not be the measured centre, were 2.01 eV too high (62%). On the hollow site, which was tried afterwards, its +1/0 level was 0.43 eV too low (13%), and its 0/−1 level 0.92 eV too high (28%). Against 46 measured levels of main-group defects in bulk crystals, placed in the middle of such stacks' channels, HSE06 gave a value for 43, and was 0.13 eV off on average (7% of the gap). That missed our marks, but beat predicting no change between like cases. Against 24 measured levels of transition metals placed likewise, HSE06 was 0.18 eV off on average (13% of the gap). That passed our check. Against 9 measured levels in insulators, which are less surely assigned, HSE06 gave a value for 7, and was 0.54 eV off on average (8% of the insulator's calculated gap), mostly too low. That missed our marks, but beat predicting no change between like cases. Against 36 measured valence offsets at insulators, HSE06 was 0.73 eV off on average (36% of their size), mostly too low. That missed our marks, but beat predicting no change between like cases. HSE06's isotropic hyperfine couplings were a median of 22% from 9 measured ones. That missed our marks, but beat predicting no change between like cases. This stack's HSE06 barrier for holes from 4H-SiC into amorphous SiO₂, at its (0001) face, is 0.64 eV (23%) under the median of 4 laboratories' measurements, which span 1.1 eV. This stack's HSE06 barrier for electrons from the valence edge of 4H-SiC into amorphous SiO₂, at its (0001) face, is 0.72 eV (12%) under one laboratory's measurement. A 4×4 k-mesh moved r²SCAN's formation energies of seven defects by up to 0.03 eV (about 1%) in a stack on Si that is 12 Å wide, and a Si vacancy's by 0.18 eV (about 5%) in one of 11 Å. The search for forms had one round unless the method says two, and it can miss a lower one, above all in a glass. After one round, a harder search put some charge over 0.1 eV lower in r²SCAN in 18 of 70 random defects, by 0.55 eV on average (19% of those formation energies) and up to 1.3. After two, a third round did so in 8 of 50 others, by 0.47 eV on average (23% of those formation energies) and up to 1.0. A state with fewer than two unpaired electrons had our DFT code's light search for lower electronic states, and its standard one lowered none of 180 such states. In 139 defects, VASP's r²SCAN levels on the same structures differed by 0.02 eV on average (0.8% of the first layer's HSE06 gap).", "notes": ["In HSE06 these atoms have left their sites in the clean stack, by up to 2.0 Å: in charge +1 and −1, La283. The energies and levels of such a charge include that rearrangement.", "A cell of twice the area moves HSE06's energy of charge +1 by +0.16 eV, so the values aren't converged to better than that.", "The defect may have further levels in its own layer's wider gap, since a charge whose orbital lies in the bands of 4H-SiC can't be kept on it here."], "conventions": "Edges, levels and orbitals count from each functional's own valence edge of 4H-SiC, where that layer comes nearest to the defect. A formation energy has the Fermi level there, and exchanges atoms with double hcp La and Si. A solid element has its r²SCAN structure, a dense k-mesh, and no spin unless it's Cr, Mn, Fe, Co or Ni. A hybrid's energy for a metal is a doubtful zero, as the program often warned there of an unstable state, and its search lowered Co and Ni by 0.1 to 0.3 eV an atom. Atoms keep their numbers in the clean stack. The near atoms' places count from the defect's centre, with z across the layers. Each is at its periodic image nearest that, so a bond may cross the cell's edge. An IAO charge is an atom's charge in our DFT code's intrinsic atomic orbitals. A distortion includes any shift of whole layers against each other, which so small a cell can exaggerate.", "the_site_in_the_clean_stack_in_HSE06": {"atoms": [{"atom": "Si206", "bonds_angstrom": ["O 1.598", "O 1.605", "O 1.612", "C 1.846"], "bond_angles_degrees": [105.8, 107.1, 109.1, 110.7, 110.8, 113.3], "iao_charge": 1.66}]}, "band_edges_eV": {"HSE06": {"4H-SiC": {"valence": 0.0, "conduction": 3.13}, "amorphous SiO₂": {"valence": -2.24, "conduction": 5.24}}, "HISS": {"4H-SiC": {"valence": 0.0, "conduction": 3.67}, "amorphous SiO₂": {"valence": -2.57, "conduction": 5.97}}, "TASK": {"4H-SiC": {"valence": 0.0, "conduction": 2.96}, "amorphous SiO₂": {"valence": -2.01, "conduction": 6.49}}, "r²SCAN": {"4H-SiC": {"valence": 0.0, "conduction": 2.6}, "amorphous SiO₂": {"valence": -1.81, "conduction": 4.55}}, "G₀W₀ from HSE06, in the bulk crystal, on HSE06's scale, with no like correction to the defect's levels": {"known_error": "G₀W₀'s edges aren't shown to be better than the hybrids'. It has no vertex terms or vibrations, its gap of Si is 1.41 eV, or 26% over the 1.12 measured at room temperature, and a start from r²SCAN made seven crystals' gaps 6 to 15% narrower.", "4H-SiC": {"valence": -0.68, "conduction": 3.01}}}, "lowest held charges as the Fermi level rises through the gap of 4H-SiC": {"HSE06": ["+1", "−1"], "HISS": ["+1", "−1"], "TASK": ["+1", "−1"], "r²SCAN": ["+1", "−1"]}, "charge_transition_levels": [{"charges": "+1/−1", "eV": {"HSE06": 2.03, "HISS": 2.36, "TASK": 1.42, "r²SCAN": 1.51}, "against 4H-SiC": {"in the gap": ["HSE06", "HISS", "TASK", "r²SCAN"]}, "in_HSE06": {"both_charges_can_be_the_lowest": true, "mass_weighted_distortion_angstrom_root_u": 8.3, "note": "The two charges differ in their bonds, so the distortion and any relaxation energy include that rebonding, which may have a barrier.", "from the edges of 4H-SiC, eV": {"over_valence": 2.03, "under_conduction": 1.11}, "from the edges of amorphous SiO₂, eV": {"over_valence": 4.26, "under_conduction": 3.21}, "eV in a cell of twice the area": 1.95}}], "charge_states": [{"charge": "+1", "formation_energy_eV": {"HSE06": -0.5, "HISS": -0.68, "r²SCAN": -0.22}, "in_HSE06": {"net_spin_moment_mu_B": 0, "atoms": [{"atom": "La283", "bonds_angstrom": {"O251": 2.079, "O266": 2.152, "O237": 2.516, "O252": 2.91, "O243": 2.931, "O239": 2.934, "O273": 3.024}, "iao_charge": 1.32}], "new_bonds_angstrom": {"C11–O237": 1.51, "O237–La283": 2.52, "O239–La283": 2.93, "O243–La283": 2.93, "O251–La283": 2.08, "O252–La283": 2.91, "O266–La283": 2.15, "O273–La283": 3.02}, "largest_move_of_a_host_atom_angstrom": {"within 5 Å": 1.11, "beyond": 0.51}, "included_correction_for_periodic_images_eV": 0.2, "near_atoms_angstrom": {"La283": [0.0, 0.0, 0.0], "O251": [-1.75, 0.05, 1.11], "O266": [0.72, 1.72, 1.06], "O237": [0.41, -0.8, 2.35], "O252": [2.77, -0.48, -0.74], "O243": [-1.72, -2.16, -0.99], "O239": [0.88, -0.58, -2.74], "O273": [-0.31, -2.85, 0.97], "Si209": [0.79, -2.44, 2.12], "Si197": [2.49, -0.49, -2.36], "Si213": [2.12, 2.17, 1.7], "Si198": [-3.12, 0.4, 1.84], "O263": [3.28, 1.53, 0.76], "O228": [2.28, -2.56, 1.49], "Si208": [-1.31, -3.5, -0.16], "C11": [0.05, -0.29, 3.73], "Si202": [-2.61, -1.59, -2.24]}}, "change of HSE06's formation energy in a cell of twice the area, eV": 0.16}, {"charge": "−1", "formation_energy_eV": {"HSE06": 3.55, "HISS": 4.04, "r²SCAN": 2.8}, "in_HSE06": {"net_spin_moment_mu_B": 0, "atoms": [{"atom": "La283", "bonds_angstrom": {"O251": 2.115, "O237": 2.129, "O266": 2.181, "O239": 3.016}, "bond_angles_degrees": [86.0, 90.6, 91.2, 105.3, 129.1, 137.0], "iao_charge": 1.2}], "new_bonds_angstrom": {"O237–La283": 2.13, "O239–La283": 3.02, "O251–La283": 2.12, "O266–La283": 2.18}, "largest_move_of_a_host_atom_angstrom": {"within 5 Å": 0.63, "beyond": 0.14}, "included_correction_for_periodic_images_eV": -0.19, "near_atoms_angstrom": {"La283": [-0.02, 0.25, -0.04], "O237": [0.95, -1.06, 1.33], "O251": [-1.75, -0.02, 1.16], "O266": [0.58, 1.98, 1.15], "O239": [0.92, -0.6, -2.77], "O243": [-1.73, -2.27, -0.95], "O252": [2.92, -0.61, -0.82], "Si209": [0.88, -2.55, 1.85], "Si213": [2.04, 2.14, 1.76], "O263": [3.07, 1.35, 0.76], "O273": [-0.4, -3.26, 1.1], "Si197": [2.53, -0.55, -2.37], "Si198": [-3.07, 0.38, 1.9], "Si202": [-2.59, -1.64, -2.17], "Si208": [-1.34, -3.64, -0.14], "C11": [-0.08, -0.1, 3.89], "O228": [2.34, -3.09, 1.35]}}, "change of HSE06's formation energy in a cell of twice the area, eV": 0.01}], "to_add_to_HSE06's_formation_energies_eV": {"with Si from amorphous SiO₂ that is in equilibrium with the element O": -8.58}, "charges_tried_and_not_held": {"HSE06": {"0": "the charge or a change of bonds went elsewhere in the stack"}, "r²SCAN": {"0": "the charge or a change of bonds went elsewhere in the stack"}}, "agreement_of_the_functionals": {"formation_energies_of_one_sign": "2 of 2"}, "run_times": ["r²SCAN relaxation in our DFT code (282 atoms): 48 s on 16 vCPUs (AMD EPYC).", "search of the defect's forms with the learned potential PET-MAD, 2 runs (282 atoms): 861 to 1,340 s each on 16 vCPUs (AMD EPYC).", "r²SCAN single point with a search for lower states in our DFT code (282 atoms): 100 s on 16 vCPUs (AMD EPYC).", "r²SCAN rough single points on the proposed forms in our DFT code, 4 runs (282 atoms): 29 to 116 s each on 16 vCPUs (AMD EPYC 9755).", "r²SCAN relaxation in our DFT code, 11 runs (282 atoms): 13 to 28 s each on one H100.", "relaxations with a learned potential, and not DFT, 4 runs (282 atoms): 7 to 19 s each on one shared H100.", "r²SCAN single point with a search for lower states in our DFT code, 2 runs (282 atoms): 12 to 18 s each on one H100.", "HSE06 relaxation in our DFT code (282 atoms): 221 s on 16 vCPUs (AMD EPYC).", "HSE06 single point with a search for lower states in our DFT code (282 atoms): 29 s on one H200.", "HSE06 relaxation in our DFT code, 6 runs (282 to 564 atoms): 18 to 45 s each on one H100.", "HSE06 single point with a search for lower states in our DFT code, 2 runs (282 atoms): 31 to 35 s each on one H100.", "HISS single point with a search for lower states in our DFT code, 2 runs (282 atoms): 46 to 69 s each on one H100.", "HISS single point with a search for lower states in our DFT code (282 atoms): 53 s on one H200.", "TASK single point with a search for lower states in our DFT code, 2 runs (282 atoms): 12 s each on one H100.", "TASK single point with a search for lower states in our DFT code (282 atoms): 84 s on 16 vCPUs (AMD EPYC).", "HSE06 relaxation in our DFT code (564 atoms): 32 s on one H200."]}